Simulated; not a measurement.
{"formula": "Mg2SnO4", "space_group": "Imma", "property": "effective masses", "method": {"name": "r²SCAN without spin–orbit coupling or phonons, as the bare bands' conductivity masses, averaged over each edge's carriers at 300 K", "program": "The DFT code and BoltzTraP2 26.3.1", "known_error": "We have no test on bands as narrow as its holes', whose masses depend strongly on the functional, and whose real carriers often hop as small polarons, while in our tests the electrons' masses of 12 semiconductors were 8% off HSE06's."}, "notes": ["A carrier's mass is the harmonic mean over directions.", "The distance to the next band is the least at one k-point, among the states within 0.1 eV of the edge.", "Values are capped at 50 mₑ. A heavier mass is only rough, and the interpolation's noise can make it far too light.", "Coordinates of k are in the reciprocal axes of the conventional cell.", "The remaining notes are on the crystal's structure and ground state.", "The gap in r²SCAN is typically 20 to 30% too narrow, by our tests."], "caution": "The crystal's structure or ground state is in some doubt; see the notes after the results.", "structure": {"cell": {"a": 6.046, "b": 6.216, "c": 8.596}, "sites": [["Mg", "4c", 0.25, 0.25, 0.25], ["Mg", "4e", 0, 0.25, 0.6371], ["Sn", "4a", 0, 0, 0], ["O", "8h", 0, 0.0181, 0.2357], ["O", "8i", 0.2334, 0.25, 0.0037]], "relaxed_in": "r²SCAN", "starting_structure": "a calculated one from the Materials Project"}, "values": {"electron_mass_mₑ": 0.34, "electron_masses_by_direction_mₑ": {"along b": 0.32, "along c": 0.33, "along a": 0.36}, "electron_density_of_states_mass_mₑ": 0.33, "effective_density_of_conduction_states_at_300_K_per_cm3": 4.8e+18, "conduction_bottom_at": "Γ", "distance_to_the_next_conduction_band_eV": 2.38, "hole_mass_mₑ": 3.1, "hole_masses_by_direction_mₑ": {"along a": 1.1, "along c": 46, "along b": "over 50"}, "hole_density_of_states_mass_mₑ": 16, "effective_density_of_valence_states_at_300_K_per_cm3": 1.6e+21, "valence_top_at": "zone-boundary point k = (0, 0.5, 0.5)", "distance_to_the_next_valence_band_eV": 0.0}, "ground_state": {"method": "r²SCAN", "program": "dft", "energy_above_hull_meV_per_atom": 10, "magnetic_order": "none"}, "notes_on_the_results": {"notes": ["The valence band comes within 0.02 eV of its top at Γ too.", "Holes, whose edge lies at the zone-boundary point k = (0, 0.5, 0.5): 1.08 mₑ along a, 46.4 along c and 120 along b, with a harmonic mean of 3.15. Their band comes within 0.02 eV of that edge at Γ, where the gap counts as direct. Their density-of-states mass, with all bands and valleys, is 16.2 mₑ. At the edge's own wavevector, the next band lies 0.04 eV lower. Among the states within 0.1 eV of the edge, that vertical distance falls to zero.", "The remaining notes are on the crystal's structure and ground state.", "The crystal lies 10 meV per atom above another structure of this formula, one from Alexandria in space group P4_122."]}, "run_times": {"this_property": ["r²SCAN single point with band energies, 2 runs (14 atoms, 4×4×4 k-mesh): 13 s (bands at 88 k-points) and 14 s (bands at 64 k-points) on 4 vCPUs.", "r²SCAN single point with band energies, 4 runs (14 atoms, 4×4×4 k-mesh): from 9 s (bands at 257 k-points) to 10 s (bands at 297 k-points) on 16 vCPUs (AMD EPYC), summing to 37 s.", "BoltzTraP2, band interpolation and Boltzmann transport (14 atoms, 7 bands, 666 irreducible k-points): 33 s on 4 vCPUs (Intel Xeon).", "Together these used 14 vCPU-minutes."]}}